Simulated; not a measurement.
{"formula": "YbAl2As2O7", "space_group": "R32", "property": "band gap", "method": {"name": "HSE06, without phonons or spin–orbit coupling, but for the values that name the coupling", "program": "dft", "known_error": "In our tests on two compounds of divalent ytterbium, HSE06's gap without spin–orbit coupling was 0.3 and 0.85 eV narrower than the measured one."}, "notes": ["HSE06's band edges were sought on its k-mesh, at points where the ground state's bands lie at or near their edges, and where its own levels pointed to a narrower gap. So a place that symmetry doesn't fix is usually taken from those bands, and is only rough.", "The change that spin–orbit coupling makes to the gap is from HSE06 made self-consistent with it.", "HSE06 puts ytterbium's filled 4f levels too high, so a gap that starts from them is too narrow, and far too narrow with the coupling.", "Coordinates of k are in the reciprocal axes of the conventional cell.", "The remaining notes are on the crystal's structure and ground state.", "r²SCAN binds trivalent Yb too weakly, by about 0.6 eV for each Yb atom beyond its usual error, and divalent YbCl₂ by 0.4, in our tests against measurement.", "r²SCAN puts ytterbium's filled 4f states too high, so the real gap may be much wider than r²SCAN's.", "The ground state's two gaps alone don't show whether spin–orbit coupling has inverted the bands."], "values": {"band_gap_eV": 2.27, "gap_type": "indirect, but nearly direct", "valence_top_at": "Γ", "conduction_bottom_at": "near k = (0.31, 0.36, 0.47)", "least_direct_gap_eV": 2.28, "least_direct_gap_at": "near k = (0.33, 0.33, 0)", "band_gap_with_spin_orbit_eV": 1.64, "gap_type_with_spin_orbit": "direct, or nearly so", "least_direct_gap_with_spin_orbit_eV": 1.64}, "structure": {"cell": {"a": 5.115, "c": 22.937}, "sites": [["Yb", "3a", 0, 0, 0], ["Al", "6c", 0, 0, 0.4261], ["As", "6c", 0, 0, 0.2289], ["O", "3b", 0, 0, 0.5], ["O", "18f", 0.0135, 0.3861, 0.9353]], "relaxed_in": "r²SCAN", "starting_structure": "a calculated one from the Open Quantum Materials Database"}, "ground_state": {"method": "r²SCAN", "program": "dft", "energy_above_hull_meV_per_atom": 110, "band_gap_eV": 0.35, "band_gap_with_spin_orbit_eV": 0.12, "magnetic_order": "none"}, "run_times": {"this_property": ["HSE06 single point with band energies (12 atoms, 108 k-points, bands at 3 k-points): 1.8 min on 16 vCPUs (Intel Xeon).", "HSE06+SOC single point with band energies (12 atoms, 108 k-points, bands at 1 k-point): 4.0 min on 32 vCPUs (AMD EPYC).", "Together these used 2.6 vCPU-hours."]}}